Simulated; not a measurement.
{"formula": "YIr2B2", "space_group": "Fddd", "property": "Raman spectrum", "method": {"name": "harmonic modes at Γ, from force constants by perturbation theory in r²SCAN", "program": "The DFT code, with our own scripts for the modes and their symmetries", "known_error": "In our tests on 8 metals, half of 23 measured Raman lines were met within 2.1%, but three were 13 to 15% off."}, "notes": ["Only a few kinds of bond are examined in naming a mode's motion, so it may also stretch others.", "The lines' areas aren't calculated.", "The k-points can move a metal's low modes far: in our tests a denser mesh raised one by half in one metal, and made a large imaginary one real in another.", "Wavevectors q are in the reciprocal axes of the conventional cell. After ≡ comes the shortest equivalent one.", "The values leave out spin–orbit coupling."], "caution": "Some of these results are doubtful; see the notes after them.", "structure": {"origin_choice": 2, "cell": {"a": 5.825, "b": 9.28, "c": 10.778}, "sites": [["Y", "8a", 0.125, 0.125, 0.125], ["Ir", "16g", 0.125, 0.125, 0.497], ["B", "16f", 0.125, 0.4442, 0.125]], "relaxed_in": "r²SCAN", "starting_structure": "a measured one from the Crystallography Open Database"}, "values": {"lines_allowed_by_symmetry": 15, "strongest_line_cm-1": null, "strongest_line_percent_of_area": null, "strongest_line_efficiency_1e-9_per_cm_per_sr": null, "total_efficiency_1e-9_per_cm_per_sr": null, "lines": [{"frequency_cm-1": 103, "symmetry": "B1g", "kinetic_energy_and_motion": "Y 54%, Ir 43%"}, {"frequency_cm-1": 109, "symmetry": "B3g", "kinetic_energy_and_motion": "Ir 92%"}, {"frequency_cm-1": 125, "symmetry": "B1g", "kinetic_energy_and_motion": "Ir 54%, Y 45%"}, {"frequency_cm-1": 125, "symmetry": "B3g", "kinetic_energy_and_motion": "Y 86%"}, {"frequency_cm-1": 133, "symmetry": "B2g", "kinetic_energy_and_motion": "Ir 66%, Y 33%"}, {"frequency_cm-1": 145, "symmetry": "B2g", "kinetic_energy_and_motion": "Y 65%, Ir 34%"}, {"frequency_cm-1": 182, "symmetry": "Ag", "kinetic_energy_and_motion": "Ir 99%"}, {"frequency_cm-1": 206, "symmetry": "B3g", "kinetic_energy_and_motion": "Ir 90%"}, {"frequency_cm-1": 232, "symmetry": "B2g", "kinetic_energy_and_motion": "Ir 98%"}, {"frequency_cm-1": 289, "symmetry": "B1g", "kinetic_energy_and_motion": "B 98%"}, {"frequency_cm-1": 290, "symmetry": "B3g", "kinetic_energy_and_motion": "B 98%"}, {"frequency_cm-1": 474, "symmetry": "B2g", "kinetic_energy_and_motion": "B 98%; stretches Ir–B"}, {"frequency_cm-1": 532, "symmetry": "Ag", "kinetic_energy_and_motion": "B 99%; stretches Ir–B"}, {"frequency_cm-1": 746, "symmetry": "B3g", "kinetic_energy_and_motion": "B 97%; stretches Ir–B"}, {"frequency_cm-1": 838, "symmetry": "B1g", "kinetic_energy_and_motion": "B 100%; stretches Ir–B"}], "optical_modes_by_where_symmetry_allows_them": {"Raman": "2Ag + 4B1g + 4B2g + 5B3g", "infrared": "3B1u + 3B2u + 4B3u", "neither Raman nor infrared": "2Au"}}, "ground_state": {"method": "r²SCAN", "program": "dft", "energy_above_hull_meV_per_atom": 0, "magnetic_order": "none"}, "notes_on_the_results": {"notes": ["In r²SCAN the crystal has no gap, so any laser would be in resonance.", "Its harmonic spectrum, by frozen waves, has a mode of 10i cm⁻¹ at the zone-boundary point q = (1, 0, 0) ≡ (0, 1, 1), so the crystal may distort at 0 K, and all of this is for the undistorted structure."]}, "run_times": {"this_property": ["r²SCAN DFPT Γ-point phonons with their ground state (10 atoms, 9×9×9 k-mesh): 12 min on 16 vCPUs (AMD EPYC)."]}}